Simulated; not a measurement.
{"formula": "In2GaBi", "space_group": "P2_1/m", "property": "plasma frequency and Fermi velocity", "method": {"name": "r²SCAN+rVV10", "program": "The DFT code and BoltzTraP2 26.3.1", "known_error": "In our tests on 28 metals, its plasma frequencies missed the measured ones by 13% in the median and were mostly too high, most of all in the magnets Fe and FeSn, at 1.7 and 2.6 times the measured."}, "notes": ["BoltzTraP2 interpolated the bands from 16490 irreducible k-points. The sums over the Fermi surface are at 300 K, without spin–orbit coupling. The plasma frequency is Drude's, unscreened. All electrons are taken to have one mean free path λ, which isn't calculated. Correlations that make electrons heavier are left out."], "caution": "The crystal's structure or ground state is in some doubt; see the notes after the results.", "values": {"plasma_frequency_eV": 6.91, "rms_fermi_velocity_1e5_m_per_s": 10.4, "resistivity_times_mean_free_path_1e-16_ohm_m2": 11.6, "lowest_plasma_frequency_eV": 6.35, "highest_plasma_frequency_eV": 7.31, "resistivity_times_mean_free_path_along_best_axis_1e-16_ohm_m2": 10.2, "resistivity_times_mean_free_path_along_worst_axis_1e-16_ohm_m2": 13.1}, "structure": {"cell": {"a": 4.496, "b": 5.153, "c": 8.99, "beta": 97.39}, "sites": [["In", "2e", -0.0923, 0.25, 0.0863], ["In", "2e", 0.3982, 0.25, 0.8228], ["Ga", "2e", 0.4217, 0.25, 0.2942], ["Bi", "2e", 0.8352, 0.25, 0.5646]], "relaxed_in": "r²SCAN+rVV10", "starting_structure": "a calculated one from the Alexandria database"}, "ground_state": {"method": "r²SCAN+rVV10", "program": "dft", "energy_above_hull_meV_per_atom": 78, "magnetic_order": "none"}, "notes_on_the_results": {"notes": ["The plasma frequency is 7.31 eV along b, 7.05 at 6° from [10−1] and 6.35 at 31° from the normal to the bc plane, with a root mean square of 6.91. On their own k-mesh, these sums have 0.44 states per eV and atom at the Fermi level.", "The resistivity times λ is 10.2 × 10⁻¹⁶ Ω m² along b, 11.7 at 16° from [10−1] and 13.1 at 21° from [101], with a harmonic mean of 11.6.", "The remaining notes are on the crystal's structure and ground state.", "The crystal's relaxation moved far from the starting structure."]}, "run_times": {"this_property": ["r²SCAN+rVV10 single point with band energies, 19 runs (8 atoms, 240 k-points): from 10 s (bands at 296 k-points) to 96 s (bands at 1,950 k-points) on 16 vCPUs, summing to 10 min.", "BoltzTraP2, band interpolation and Boltzmann transport, 4 runs (8 atoms): from 9 s (6 bands, 112 irreducible k-points) to 29 s (7 bands, 2,066 irreducible k-points) on 4 vCPUs (Intel Xeon), summing to 71 s.", "BoltzTraP2, band interpolation and Boltzmann transport, 2 runs (8 atoms, 7 bands): 84 s (5,852 irreducible k-points) and 20 min (16,490 irreducible k-points) on 32 vCPUs.", "Together these used 14 vCPU-hours."]}}